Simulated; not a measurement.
{"material": "amorphous Si₅₇Al₁₆Mg₁₆Sr₁₁ oxide", "nominal_atomic_percent": {"Al": 6.04, "Mg": 6.04, "O": 62.26, "Si": 21.51, "Sr": 4.15}, "how_its_cells_were_made": "The learned potential PET-MAD-S 1.6 cooled 6 melts of about 99 atoms (starting temperature 3900 to 4300 K) at 85 to 94 K/ps, with its pressure corrected to DFT's, to 45% of their starting temperature, and then to 300 K in a few ps. VASP, in r²SCAN+rVV10 without spin, then relaxed each glass's atoms and volume at 0 K. Springs kept the hot anions from pairing. So fast a quench leaves more disorder than a real glass has, and the composition may really crystallise or unmix.", "cells": 6, "density": {"method": "The volume that VASP's r²SCAN+rVV10 gave after the learned potential's quench.", "known_error": "It was 4% from the measured density (root mean square) in 45 oxide glasses and dense films.", "g_per_cm3": 2.79}, "thermal_conductivity": {"method": "Calculated by the harmonic theory of Allen and Feldman, in r²SCAN+rVV10 without spin, by our plane-wave PAW DFT code. That relaxed each cell's atoms again at its volume, to 0.003 eV/Å, and found its force constants by perturbation theory, at 500 eV and Γ. They were interpolated to 4×4×4 wavevectors, with the long-ranged forces of the Born charges. A mode's diffusivity sums its couplings to the others by the heat flux, and we gave that sum's delta function a Gaussian's standard deviation of 1.4 to 1.5 meV, which is four spacings of the lower half of the modes. The modes have Bose–Einstein statistics, and the structure is frozen at every temperature. Anharmonicity, the long free paths of sound waves, any electrons' heat and a film's interfaces are left out.", "known_error": "It usually reads low, and it failed its check on films. For about 55 bulk oxide glasses at room temperature, it gave a median 0.8 of the measured value, and 0.65 to 1.1 for eight in ten. About a quarter of those were measured as diffusivities, which we multiplied by our own heat capacities. For 19 oxide and nitride films the median was 0.8 too, but that range was 0.5 to 1.6, and it predicted the changes between one laboratory's films no better than assuming none. In–Zn and In–Ga–Zn oxides read 0.45 to 0.75, and no oxide of Hf or Zr could be checked. Other temperatures are nearly unchecked, and the cold values can be much lower still, as Si₃N₄'s was at 100 K.", "numerical_tests": "In tests on three to fourteen oxide cells each, other k-points, a higher cutoff or HSE06 moved the value at 300 K by under 2%. Twice the atoms moved Al₂O₃'s by 2%, and SiO₂'s by −1 ± 8%. VASP's force constants, with our own sum, agreed within 3% in two cells.", "cautions": ["Some of these results are doubtful; see the notes after them."], "at_300_k_w_per_m_k": 0.899, "its_standard_error_over_the_cells": 0.03, "by_cell_at_300_k_w_per_m_k": {"1": 0.88, "2": 1.0, "3": 0.863, "4": 0.77, "5": 0.924, "6": 0.955}, "thermal_diffusivity_at_300_k_mm2_per_s": 0.46, "by_temperature_w_per_m_k": {"100 K": 0.446, "150 K": 0.623, "200 K": 0.747, "250 K": 0.835, "300 K": 0.899, "400 K": 0.985, "500 K": 1.04, "600 K": 1.07}, "notes_on_the_results": {"cautions": ["In cell 6, some interpolated modes away from Γ are imaginary, and are left out."]}}, "minimum_thermal_conductivity": {"method": "Cahill and Pohl's formula, for comparison, with the speeds of sound from Voigt's averages of VASP's r²SCAN+rVV10 elastic constants. For those a learned potential proposed how the ions follow a strain.", "known_error": "For about 75 oxides and nitrides, the value at 300 K was a median 1.0 times the measured one, and 0.7 to 1.6 for eight in ten. Such cells' Young's moduli average about a fifth under the measured ones, so the speeds are probably a tenth low.", "longitudinal_and_transverse_speeds_km_per_s": [5.95, 3.33], "at_300_k_w_per_m_k": 1.1, "at_high_temperature_w_per_m_k": 1.2}, "thermodynamics": {"method": "Our harmonic sums over the same r²SCAN+rVV10 modes of our DFT code, at constant volume.", "known_error": "They weren't checked against measurements. They leave out anharmonicity, expansion, the glass transition and the configurational entropy.", "heat_capacity_j_per_g_k": {"100 K": 0.262, "150 K": 0.406, "200 K": 0.525, "250 K": 0.622, "300 K": 0.701, "400 K": 0.818, "500 K": 0.894, "600 K": 0.946}, "vibrational_entropy_at_300_k_j_per_k_and_mole_of_atoms": 15.7, "zero_point_energy_mev_per_atom": 93.8}, "vibrations": {"method": "Our sums over the same harmonic r²SCAN+rVV10 modes and Allen–Feldman diffusivities of our DFT code, with the cells pooled. A participation ratio is 1 where all atoms share a mode's energy equally.", "known_error": "They weren't checked against measurements. In four cells of various glasses, VASP's wavenumbers agreed within about 5 cm⁻¹ (root mean square). So small a cell describes the lowest band poorly, and overstates a localised mode's participation ratio.", "columns": ["per cent of the modes", "their mean diffusivity in mm²/s", "per cent of the conductivity at 300 K", "their mean participation ratio at Γ", "per cent of the infrared intensity at Γ, by the Born charges of every cell"], "by_wavenumber_per_cm": {"0 to 100": [6.8, 0.779, 17.9, 0.25, 0.5], "100 to 200": [13.6, 0.612, 27.1, 0.42, 1.9], "200 to 300": [13.0, 0.523, 20.7, 0.45, 2.8], "300 to 400": [13.1, 0.419, 14.9, 0.45, 5.9], "400 to 500": [12.1, 0.33, 9.4, 0.45, 11.1], "500 to 600": [7.5, 0.272, 4.1, 0.35, 6.3], "600 to 700": [6.2, 0.24, 2.4, 0.28, 5.7], "700 to 800": [5.6, 0.177, 1.3, 0.24, 5.7], "800 to 900": [3.7, 0.075, 0.3, 0.11, 7.5], "900 to 1000": [6.0, 0.131, 0.6, 0.13, 21.2], "1000 to 1100": [7.3, 0.212, 0.9, 0.17, 19.7], "1100 to 1200": [4.2, 0.218, 0.4, 0.1, 10.0], "1200 to 1300": [0.8, 0.146, 0.0, 0.04, 1.6]}}, "dielectric_response": {"method": "Perturbation theory in r²SCAN+rVV10 by our DFT code, on a shifted 2×2×2 mesh, with the ions' part from the harmonic modes at Γ. One soft mode can dominate that part in a cell, so these are medians over every cell.", "known_error": "These weren't themselves checked against measurements. In 356 oxide cells both constants were a median 2% above those of a method in VASP, whose static constant erred by about 25% against measured oxides. That one was 1.6 to 1.8 times too high for five of nine films with much La or Zr, and only 0.4 to 0.6 of the four highest measured constants, those of Nb₂O₅, SrTa₂O₆, LaLuO₃ and a bismuth borate.", "electronic_dielectric_constant": 2.45, "static_dielectric_constant": 6.44, "mean_born_charges_e": {"Al": 2.68, "Mg": 2.01, "O": -1.69, "Si": 3.11, "Sr": 2.42}}, "run_times": ["r²SCAN+rVV10 relaxation, perturbation theory with a field and Allen–Feldman sums in our DFT code, 6 runs (98 to 101 atoms): 359 to 550 s each on 16 vCPUs (AMD EPYC)."]}